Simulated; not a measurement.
{"formula": "La3Ir2Ge4", "space_group": "C2/m", "property": "Bader charges", "method": {"name": "r²SCAN, with Bader's analysis of the density", "program": "our DFT code", "known_error": "In our tests on over 100 crystals, our DFT code's and VASP's mean charges of an element differed by 0.01 e in the median, and by about 0.3 e at most, in perchlorates, where our DFT code's match a calculation with all the electrons."}, "notes": ["Sites are numbered by element in the order of the structure's list, and are given only where an element's atoms differ by 0.05 e or more.", "A Bader charge is not an oxidation state: in a salt it's usually smaller, and in an alloy it also counts how the atoms share the space.", "Our own script averages the atoms' charges, and gives any maximum of the density on a bond between two like atoms of a non-metal or metalloid to those atoms.", "Electrons between the atoms, as in an electride, count as an atom's unless the density has a maximum there.", "The values leave out spin–orbit coupling."], "values": {"mean_charges_e": {"La": 1.46, "Ir": -1.14, "Ge": -0.52}, "charges_of_unlike_sites_e": {"Ge1": -0.28, "Ge2": -0.76}, "mean_basin_volumes_Å3": {"La": 22.4, "Ir": 23.3, "Ge": 21.9}}, "structure": {"cell": {"a": 11.626, "b": 4.338, "c": 8.473, "beta": 109.66}, "sites": [["La", "2a", 0, 0, 0], ["La", "4i", 0.3869, 0, 0.3099], ["Ir", "4i", 0.3017, 0, 0.6362], ["Ge", "4i", 0.1073, 0, 0.3929], ["Ge", "4i", 0.2886, 0, 0.9234]], "relaxed_in": "r²SCAN", "starting_structure": "a calculated one from the Alexandria database"}, "ground_state": {"method": "r²SCAN", "program": "our DFT code", "energy_above_hull_meV_per_atom": 34, "magnetic_order": "none"}, "notes_on_the_results": {"notes": ["The remaining notes are on the crystal's structure and ground state.", "Another structure of this formula, one from Alexandria in space group C2/m too but with its atoms arranged differently, lies 18 meV per atom below the crystal."]}, "run_times": {"this_property": ["Our DFT code, r²SCAN single point with Bader charges (9 atoms, 480 k-points): 14 s on 16 vCPUs (Intel Xeon)."]}}